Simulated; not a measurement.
{"formula": "HfTi4Rh", "space_group": "C2/m", "property": "a calculation that gave no result", "of": {"calculation": "magnetocrystalline anisotropy", "settings": {"functional": "r2SCAN", "self-consistent": false}}, "method": {"name": "magnetocrystalline anisotropy, for the crystal as relaxed in r²SCAN", "program": "dft"}, "caution": "The crystal's structure or ground state is in some doubt; see the notes after the results.", "structure": {"cell": {"a": 9.713, "b": 4.567, "c": 5.503, "beta": 122.64}, "sites": [["Hf", "2a", 0, 0, 0], ["Ti", "4i", 0.3002, 0, 0.6581], ["Ti", "4i", 0.3436, 0, 0.1827], ["Rh", "2c", 0, 0, 0.5]], "relaxed_in": "r²SCAN", "starting_structure": "a calculated one from the Alexandria database"}, "ground_state": {"method": "r²SCAN", "program": "dft", "energy_above_hull_meV_per_atom": 35, "magnetic_order": "antiferromagnetic", "kind_of_order_is_decided_in_this_method": false}, "notes_on_the_results": {"notes": ["The anisotropy is not settled, since the spins' response to spin–orbit coupling could not be solved.", "The remaining notes are on the crystal's structure and ground state.", "The magnetic order is undecided, since the lowest states are too close to rank with confidence. DFT often gives a metal weak moments that the real one lacks, so this one's may not be real."]}, "run_times": {"this_calculation": ["r²SCAN single point with force-theorem magnetic anisotropy, stopped by an error (6 atoms, 384 k-points, spin-polarised): 56 s on 16 vCPUs (AMD EPYC)."]}}